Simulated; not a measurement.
{"property": "core-level binding energies and their shifts (XPS)", "surface": "bare CoSi₂(111), ending in a Si–Co–Si trilayer", "species": "MoOCl4 (tetrachlorooxomolybdenum), after a reaction on the surface. It is split into Cl2MoO (bonded to the surface's Co and Si), Cl (bonded to the surface's Si) and Cl (bonded to the surface's Co and Si). Within the adsorbate 2 Mo–Cl bonds opened. Within the slab 1 Si–Si and 1 Co–Si bonds opened.", "structure_from": "r²SCAN+rVV10 in our DFT code relaxed it, after a search with a learned potential. That search was for the whole adsorbate and met this product on the way, so other products may lie lower, and the barrier to it wasn't calculated. In that functional it lies at -4.41 eV from the clean slab and the free adsorbate.", "series": ["Core levels of the products of the adsorption of compounds of Mo on bare CoSi₂(111), ending in a Si–Co–Si trilayer, changing the ligands", "Core levels of the products of the adsorption of MoOCl4 on bare silicides and aluminides, changing the compound"], "slab": "The slab was cut from the bulk crystal, with 3 Si–Co–Si trilayers. The lowest is held at the bulk's places. Here its cell has 54 Si, 27 Co, Mo, O and 4 Cl in all, on 1.10 nm², which makes 0.91 of the added species per nm².", "definition": "A binding energy is the energy that takes one electron out of that atom's core shell, with the other electrons relaxed and the nuclei held, as in the main line of an X-ray photoelectron spectrum (XPS). It counts from the Fermi level. For a shift from a gas, the clean face's work function is added. A shift is this line less the other, so that a positive one is a higher binding energy. Its initial-state part is the change in the depth of the shell's Kohn–Sham level without a hole, and its final-state part is the rest, which is negative where the hole is better screened. Satellites, multiplets and vibrations are left out.", "method": "Plane-wave PAW DFT in VASP 6.6.1, in r²SCAN, RPBE and PBEsol, all on that one structure, with a cutoff of 450 eV, real-space projectors, Gaussian smearing of 0.15 eV, a shifted 3×3 mesh, and the Coulomb kernel cut off across the vacuum. The PAW files are Si_GW, Co, Mo_sv, O and Cl_GW. Each energy is the difference of two self-consistent total energies, with and without the hole (ΔSCF). The hole is spherical and has no spin, and the rest of the core is frozen. The runs have no spin. The electron goes to the Fermi level. Our own classical correction, for a charge and its mirror image with the calculated dipole, takes out the repulsion of the hole's periodic images. Charges are Bader's, from critic2, and count the hole's own. They're only a rough guide to a shift, since a hole makes its atom's basin swell, and the border between two atoms of one element moves easily. So a species' gain of Bader electrons overstates what the hole draws from the slab, most of all where its atom is bonded to the surface. A bond here is a distance within about 0.4 Å of the sum of two covalent radii.", "scale": "The calculation gives only differences, so each functional is made to match one measured line of each element, which no shift depends on: Mo 3d5/2 at 227.9 eV from the Fermi level in molybdenum (as given by the X-Ray Data Booklet); Cl 2p3/2 at 207.39 eV in HCl gas (as given by Beach, 1985); O 1s at 539.9 eV in H2O gas (as given by Ozaki et al., 2016); Co 2p3/2 at 778.06 eV from the Fermi level in CoTe₂ (as given by Shelke et al., 2025); Si 2p3/2 at 107.1 eV in SiH4 gas (our estimate from the 107.3 eV that Ozaki et al., 2016 give for Si 2p, which we take for the doublet's centre).", "known_errors": "Our lab check was on faces of metals, clean and with atoms or small molecules. r²SCAN missed 19 measured shifts of the substrate's own top atoms by 0.07 eV on average, or 20% of their mean size (RPBE by 0.06 eV and PBEsol by 0.06 eV), and by 0.1 at most, and had the right sign in 15 of the 15 of 0.2 eV or more. It missed 34 binding energies by 0.20 eV on average, or 0.05% (RPBE by 0.26 eV and PBEsol by 0.27 eV), and by 0.7 at most. In a change of those from one species or surface to another it missed by 0.29 eV, or 23% of the changes' mean size. That met our own marks. It had no case like this one, with such a species on this sort of substrate, so these values' errors may be larger. A transition metal's own line in a compound is less sure: r²SCAN missed 6 measured shifts of Ti, Cr, Fe and Co between gases by 0.45 eV on average, or 18% (HSE06 by 0.30 eV). The scale of Mo and Co is set in a metallic crystal, and carries over to other materials less well. On such scales r²SCAN's binding energies of gases were off from measurements by -0.1 to +0.1 eV for Sn, -1.2 to -0.3 eV for Ti, -1.1 to -0.3 eV for Cr, +0.3 to +0.4 eV for Fe and +0.2 to +0.9 eV for Co (at most 0.3%), and no other element was tested. A distance between such a line and another element's has that error too, and shifts between like compounds should be surer. On the molecules by which we chose the PAW files, r²SCAN's shifts differed on average from those of all-electron PySCF, whose whole core relaxes, by 0.17 eV for Mo (3%; 4 molecules; 0.04 eV in the final-state part alone), 0.09 eV for Cl (3%; 7 molecules; 0.03 eV in the final-state part alone), 0.03 eV for O (2%; 8 molecules; 0.05 eV in the final-state part alone), 0.04 eV for Co (5%; 2 molecules; 0.17 eV in the final-state part alone) and 0.18 eV for Si (7%; 6 molecules; 0.11 eV in the final-state part alone). In tests on Al, Cu or Ru, a line moved by 0.02 eV on average and 0.07 at most with the holes twice as far apart, at the same coverage (6 holes, in PBEsol); by 0.01 eV on average and 0.02 at most with a finer k-mesh (6 holes, in PBEsol); by 0.04 eV on average and 0.14 at most with a cutoff of 600 eV and exact projectors (6 holes, in r²SCAN). At the top of a tall species the holes' distance moved one by 0.11 eV. No thicker slab of a metal was tested. No shift of a surface species from a free molecule was checked against measurements, and such a one also has the error of the face's vacuum level. The lines are for this coverage, and include the field of the species in the other cells. In three PBEsol tests outside metals, a quarter of the coverage moved a line by 0.14 to 0.37 eV, or 14 to 27% of the species' change to the vacuum level. A line also depends on its structure: bonds 0.02 Å shorter moved one molecule's Hf 4f by 0.22 eV.", "not_calculated": "The lines of 4 further sorts of atom in or beside the species.", "substrate": {"about": "Its own lines are of a hole in a supercell of 81 atoms of the bulk crystal, at the slab's calculated lattice. The scales' crystals have lattices of their own, so even a pure metal's line can differ a little from the one that sets its scale.", "binding_energy_eV": {"Co 2p3/2": {"r²SCAN": 778.54, "RPBE": 778.61, "PBEsol": 778.59}, "Si 2p3/2": {"r²SCAN": 99.39, "RPBE": 99.5, "PBEsol": 99.58}}, "clean_face's_work_function_eV": {"r²SCAN": 5.29, "RPBE": 5.06, "PBEsol": 5.2}, "work_function_with_the_species_in_r²SCAN_eV": 5.54}, "lines": [{"line": "Mo 3d5/2", "atom": "Mo1", "which_is": "Mo in Cl2MoO, bonded to O and 2 Cl, and to 3 Si and 2 Co of the surface", "atoms_like_it_with_itself": 1, "bond_lengths_ang": {"O": [1.99], "Cl": [2.29, 2.76], "surface Si": [2.49, 2.55, 2.56], "surface Co": [2.59, 2.67]}, "height_over_the_clean_face's_outermost_heavy_atom_ang": 1.1, "binding_energy_eV": {"r²SCAN": 228.43, "RPBE": 228.35, "PBEsol": 228.33}, "shifts": [{"from": "free MoOCl4's Mo bonded to O and 4 Cl", "eV": {"r²SCAN": -6.36, "RPBE": -6.15, "PBEsol": -6.0}, "initial-state_part_in_r²SCAN_eV": -2.93, "final-state_part_in_r²SCAN_eV": -3.43}], "in_r²SCAN": {"bader_charge_without_and_with_the_hole_e": [1.14, 0.66], "species'_gain_of_bader_electrons_with_the_hole": 1.36, "correction_for_the_hole's_images_already_included_eV": 0.0}}, {"line": "Cl 2p3/2", "atom": "Cl2", "which_is": "Cl, bonded to Si and Co of the surface", "atoms_like_it_with_itself": 1, "bond_lengths_ang": {"surface Si": [2.14], "surface Co": [2.42]}, "height_over_the_clean_face's_outermost_heavy_atom_ang": 1.7, "binding_energy_eV": {"r²SCAN": 198.85, "RPBE": 198.86, "PBEsol": 198.91}, "shifts": [{"from": "free MoOCl4's Cl bonded to Mo", "eV": {"r²SCAN": -1.65, "RPBE": -1.77, "PBEsol": -1.7}, "initial-state_part_in_r²SCAN_eV": 0.66, "final-state_part_in_r²SCAN_eV": -2.31}], "in_r²SCAN": {"bader_charge_without_and_with_the_hole_e": [-0.66, -0.09], "species'_gain_of_bader_electrons_with_the_hole": 0.53, "correction_for_the_hole's_images_already_included_eV": 0.0}}, {"line": "O 1s", "atom": "O3", "which_is": "O in Cl2MoO, bonded to Mo, and to Si and Co of the surface", "atoms_like_it_with_itself": 1, "bond_lengths_ang": {"Mo": [1.99], "surface Si": [1.69], "surface Co": [1.96]}, "height_over_the_clean_face's_outermost_heavy_atom_ang": 1.1, "binding_energy_eV": {"r²SCAN": 530.5, "RPBE": 530.53, "PBEsol": 530.75}, "shifts": [{"from": "free MoOCl4's O bonded to Mo", "eV": {"r²SCAN": -3.33, "RPBE": -3.33, "PBEsol": -3.16}, "initial-state_part_in_r²SCAN_eV": -1.23, "final-state_part_in_r²SCAN_eV": -2.1}], "in_r²SCAN": {"bader_charge_without_and_with_the_hole_e": [-1.3, -0.86], "species'_gain_of_bader_electrons_with_the_hole": 0.72, "correction_for_the_hole's_images_already_included_eV": 0.0}}, {"line": "Cl 2p3/2", "atom": "Cl4", "which_is": "Cl in Cl2MoO, bonded to Mo, and to Si of the surface", "atoms_like_it_with_itself": 1, "bond_lengths_ang": {"Mo": [2.76], "surface Si": [2.17]}, "height_over_the_clean_face's_outermost_heavy_atom_ang": 2.2, "binding_energy_eV": {"r²SCAN": 198.41, "RPBE": 198.45, "PBEsol": 198.5}, "shifts": [{"from": "free MoOCl4's Cl bonded to Mo", "eV": {"r²SCAN": -2.09, "RPBE": -2.18, "PBEsol": -2.11}, "initial-state_part_in_r²SCAN_eV": 0.06, "final-state_part_in_r²SCAN_eV": -2.15}], "in_r²SCAN": {"bader_charge_without_and_with_the_hole_e": [-0.68, -0.07], "species'_gain_of_bader_electrons_with_the_hole": 0.58, "correction_for_the_hole's_images_already_included_eV": -0.01}}, {"line": "Cl 2p3/2", "atom": "Cl5", "which_is": "Cl, bonded to Si of the surface", "atoms_like_it_with_itself": 1, "bond_lengths_ang": {"surface Si": [2.08]}, "height_over_the_clean_face's_outermost_heavy_atom_ang": 2.6, "binding_energy_eV": {"r²SCAN": 198.32, "RPBE": 198.38, "PBEsol": 198.42}, "shifts": [{"from": "free MoOCl4's Cl bonded to Mo", "eV": {"r²SCAN": -2.18, "RPBE": -2.25, "PBEsol": -2.2}, "initial-state_part_in_r²SCAN_eV": -0.59, "final-state_part_in_r²SCAN_eV": -1.59}], "in_r²SCAN": {"bader_charge_without_and_with_the_hole_e": [-0.75, -0.05], "species'_gain_of_bader_electrons_with_the_hole": 0.48, "correction_for_the_hole's_images_already_included_eV": -0.04}}, {"line": "Cl 2p3/2", "atom": "Cl6", "which_is": "Cl in Cl2MoO, bonded to Mo", "atoms_like_it_with_itself": 1, "bond_lengths_ang": {"Mo": [2.29]}, "height_over_the_clean_face's_outermost_heavy_atom_ang": 3.2, "binding_energy_eV": {"r²SCAN": 197.73, "RPBE": 197.82, "PBEsol": 197.89}, "shifts": [{"from": "free MoOCl4's Cl bonded to Mo", "eV": {"r²SCAN": -2.77, "RPBE": -2.81, "PBEsol": -2.72}, "initial-state_part_in_r²SCAN_eV": -0.66, "final-state_part_in_r²SCAN_eV": -2.11}], "in_r²SCAN": {"bader_charge_without_and_with_the_hole_e": [-0.5, 0.03], "species'_gain_of_bader_electrons_with_the_hole": 0.79, "correction_for_the_hole's_images_already_included_eV": -0.05}}, {"line": "Co 2p3/2", "atom": "Co7", "which_is": "surface Co bonded to 7 Si, and to Cl and Mo of the species", "atoms_like_it_with_itself": 1, "bond_lengths_ang": {"Si": "2.35 to 2.46", "species Cl": [2.42], "species Mo": [2.59]}, "height_over_the_clean_face's_outermost_heavy_atom_ang": -0.4, "binding_energy_eV": {"r²SCAN": 778.45, "RPBE": 778.49, "PBEsol": 778.5}, "shifts": [{"from": "the substrate's own line", "eV": {"r²SCAN": -0.09, "RPBE": -0.12, "PBEsol": -0.09}, "initial-state_part_in_r²SCAN_eV": 0.17, "final-state_part_in_r²SCAN_eV": -0.26}], "in_r²SCAN": {"bader_charge_without_and_with_the_hole_e": [-0.66, -0.44], "correction_for_the_hole's_images_already_included_eV": 0.0}}, {"line": "Si 2p3/2", "atom": "Si8", "which_is": "surface Si bonded to 3 Co and Si, and to Cl and Mo of the species", "atoms_like_it_with_itself": 1, "bond_lengths_ang": {"Co": [2.21, 2.33, 2.35], "Si": [2.52], "species Cl": [2.17], "species Mo": [2.55]}, "height_over_the_clean_face's_outermost_heavy_atom_ang": 0.1, "binding_energy_eV": {"r²SCAN": 99.76, "RPBE": 99.8, "PBEsol": 99.89}, "shifts": [{"from": "the substrate's own line", "eV": {"r²SCAN": 0.37, "RPBE": 0.31, "PBEsol": 0.31}, "initial-state_part_in_r²SCAN_eV": 0.34, "final-state_part_in_r²SCAN_eV": 0.03}], "in_r²SCAN": {"bader_charge_without_and_with_the_hole_e": [0.83, -0.04], "correction_for_the_hole's_images_already_included_eV": 0.0}}, {"line": "Si 2p3/2", "atom": "Si9", "which_is": "surface Si bonded to 2 Co, and to O and Cl of the species", "atoms_like_it_with_itself": 1, "bond_lengths_ang": {"Co": [2.24, 2.37], "species O": [1.69], "species Cl": [2.08]}, "height_over_the_clean_face's_outermost_heavy_atom_ang": 0.7, "binding_energy_eV": {"r²SCAN": 100.16, "RPBE": 100.19, "PBEsol": 100.26}, "shifts": [{"from": "the substrate's own line", "eV": {"r²SCAN": 0.77, "RPBE": 0.7, "PBEsol": 0.69}, "initial-state_part_in_r²SCAN_eV": 0.52, "final-state_part_in_r²SCAN_eV": 0.25}], "in_r²SCAN": {"bader_charge_without_and_with_the_hole_e": [1.68, 1.05], "correction_for_the_hole's_images_already_included_eV": 0.0}}, {"line": "Si 2p3/2", "atom": "Si10", "which_is": "surface Si bonded to 4 Co and 3 Si, and to Mo of the species", "atoms_like_it_with_itself": 1, "bond_lengths_ang": {"Co": [2.2, 2.34, 2.36, 2.36], "Si": [2.56, 2.6, 2.61], "species Mo": [2.56]}, "height_over_the_clean_face's_outermost_heavy_atom_ang": -1.5, "binding_energy_eV": {"r²SCAN": 99.5, "RPBE": 99.58, "PBEsol": 99.66}, "shifts": [{"from": "the substrate's own line", "eV": {"r²SCAN": 0.11, "RPBE": 0.09, "PBEsol": 0.08}, "initial-state_part_in_r²SCAN_eV": 0.1, "final-state_part_in_r²SCAN_eV": 0.01}], "in_r²SCAN": {"bader_charge_without_and_with_the_hole_e": [0.43, -0.51], "correction_for_the_hole's_images_already_included_eV": 0.0}}], "agreement_of_the_functionals": {"shifts_whose_sign_they_agree_on": 8, "shifts_whose_sign_they_disagree_on": 0, "other_shifts_within_0.1_eV_of_zero_in_one_or_more": 2, "their_mean_span": "0.11 eV, or 6% of the shifts' mean size"}, "clean_face's_top_atoms'_binding_energies_in_r²SCAN_eV": ["Si bonded to 3 Co and 3 Si, 0.0 Å deep: 98.54", "Co bonded to 7 Si, 0.7 Å deep: 778.24", "Si bonded to 4 Co and 3 Si, 1.4 Å deep: 99.23", "Si bonded to 4 Co, 2.9 Å deep: 99.33"], "structure": {"about": "In Å, with z along the outward normal. The atoms with lines are numbered, and the rest of the species and the slab's nearest atoms follow.", "cell_ang": [[11.259, 0.0, 0.0], [-5.629, 9.75, 0.0], [0.0, 0.0, 21.0]], "atoms": ["Mo1 0.00 0.00 0.00", "Cl2 -2.87 -1.61 0.63", "O3 1.99 0.08 0.01", "Cl4 0.38 -2.47 1.16", "Cl5 2.26 2.66 1.48", "Cl6 -0.68 0.66 2.09", "Co7 -1.83 -1.07 -1.49", "Si8 0.07 -2.35 -0.98", "Si9 2.07 1.73 -0.36", "Si10 -0.03 0.00 -2.56", "Co 1.87 -1.01 -1.61", "Si -3.87 -2.23 -1.16", "Co -0.02 0.00 -4.76", "Co 0.00 -4.36 -1.88", "Co 3.73 2.16 -1.81", "Co 0.09 2.14 -1.60", "Si -1.90 -3.21 -2.49", "Si -1.92 1.23 -0.99", "Si -3.73 -0.04 -2.50", "Si -1.89 -1.09 -3.95", "Si 1.90 -3.18 -2.50", "Si 0.00 2.18 -3.98", "Si 1.87 -1.08 -3.97", "Si 1.85 3.25 -2.57", "Si 3.75 -0.01 -2.56", "Si 3.82 -2.20 -1.12", "Si 3.75 4.33 -1.25", "Si 0.00 4.36 -1.12", "Si 1.86 -5.45 -1.14"]}, "run_times": ["the ground state of a slab in VASP, in PBEsol and then RPBE and then r²SCAN (87 atoms): 1,562 s on 16 vCPUs (Intel Xeon).", "a core hole of a slab in VASP, in PBEsol and then RPBE and then r²SCAN, 10 runs (87 atoms): 979 to 2,218 s each on 16 vCPUs (AMD EPYC, Intel Xeon)."]}